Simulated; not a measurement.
{"formula": "RbNa3Pa4S12", "space_group": "Im-3", "property": "band gap", "method": {"name": "HSE06, without phonons or spin–orbit coupling, but for the values that name the coupling", "program": "dft", "known_error": "In our three tests on gaps that end in an empty f level, HSE06 without spin–orbit coupling lay 0 to 1.1 eV above the measured optical gap."}, "notes": ["HSE06's band edges were sought on its k-mesh, at points where the ground state's bands lie at or near their edges, and where its own levels pointed to a narrower gap. So a place that symmetry doesn't fix is usually taken from those bands, and is only rough.", "The change that spin–orbit coupling makes to the gap is from HSE06 made self-consistent with it.", "Coordinates of k are in the reciprocal axes of the conventional cell.", "The remaining notes are on the crystal's structure and ground state.", "Few compounds of Pa have been made, so a missing competing phase is likelier than usual."], "structure": {"cell": {"a": 10.095}, "sites": [["Rb", "2a", 0, 0, 0], ["Na", "6b", 0, 0.5, 0.5], ["Pa", "8c", 0.25, 0.25, 0.25], ["S", "24g", 0, 0.1934, 0.297]], "relaxed_in": "r²SCAN+rVV10", "starting_structure": "a calculated one from the Alexandria database"}, "values": {"band_gap_eV": 2.7, "gap_type": "indirect, but nearly direct", "valence_top_at": "near k = (0.8, 0, 0)", "conduction_bottom_at": "H", "least_direct_gap_eV": 2.72, "least_direct_gap_at": "near k = (0.8, 0, 0)", "band_gap_with_spin_orbit_eV": 2.48, "least_direct_gap_with_spin_orbit_eV": 2.5}, "ground_state": {"method": "r²SCAN+rVV10", "program": "dft", "energy_above_hull_meV_per_atom": 44, "band_gap_eV": 1.99, "band_gap_with_spin_orbit_eV": 1.72, "magnetic_order": "none"}, "notes_on_the_results": {"notes": ["At their nearest, the two edges' k-points lie 0.12 Å⁻¹ apart."]}, "run_times": {"this_property": ["HSE06 single point with band energies, 2 runs (20 atoms): 67 s (2×2×2 k-mesh, bands at 2 k-points) and 2.4 min (3×3×3 k-mesh, bands at 4 k-points) on 16 vCPUs (Intel Xeon).", "HSE06+SOC single point with band energies (20 atoms, 2×2×2 k-mesh, bands at 2 k-points): 5.6 min on 32 vCPUs (Intel Xeon).", "Together these used 3.9 vCPU-hours."]}}